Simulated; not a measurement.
{"formula": "Zn2MnPd2O8", "space_group": "C2/m", "property": "infrared spectrum", "method": {"name": "r²SCAN, from the harmonic vibrations at Γ and the Born charges, with those charges from Berry phases, and with the electronic permittivity in HSE06", "program": "dft", "known_error": "In our tests of r²SCAN on 200 measured infrared and Raman lines of 41 crystals, half of the frequencies were within 1.6% and nine in ten within 7%, soft ones worst, but no intensity was compared with a measurement; none of those tests was on a magnet."}, "notes": ["In our tests HSE06's electronic permittivity was 5% below the measured one in MnO, and 7 to 25% below PBEsol+U's in four oxides.", "By symmetry, the optical modes are 10Ag + 8Bg, seen in Raman spectra alone; and 7Au + 11Bu, seen in infrared spectra alone.", "Only a few kinds of bond are examined in naming a mode's motion, so it may also stretch others.", "The magnetic order has less symmetry than the atoms, and the modes are averaged over its domains, so any splitting that it causes is left out.", "The lines are at their harmonic, transverse frequencies. Stability away from Γ wasn't calculated. Intensities are areas, averaged over directions and for a mole of the formula as it's written. A relative one has the largest as 100, and is null where symmetry forbids the line. Brackets give the direction of the field that is absorbed. Only the main shares of the kinetic energy are given.", "The remaining notes are on the crystal's structure and ground state.", "r²SCAN can choose the wrong magnetic order, or give one to a crystal that really has none."], "caution": "The crystal's structure or ground state is in some doubt; see the notes after the results.", "structure": {"cell": {"a": 9.649, "b": 5.927, "c": 5.028, "beta": 100.17}, "sites": [["Zn", "4i", 0.2981, 0, 0.9238], ["Mn", "2a", 0, 0, 0], ["Pd", "4h", 0, 0.2504, 0.5], ["O", "4i", 0.105, 0, 0.3533], ["O", "4i", 0.3886, 0, 0.6099], ["O", "8j", 0.1176, 0.2223, 0.8734]], "relaxed_in": "r²SCAN", "starting_structure": "a calculated one, made by putting other elements into a structure from the Materials Project or the Crystallography Open Database and relaxing it with the learned potential PET-OMat"}, "values": {"infrared_active_lines": 18, "strongest_line_cm-1": 485, "its_intensity_km_per_mol": 2265, "total_intensity_km_per_mol": 8733, "highest_polar_longitudinal_frequency_cm-1": 710, "lines": [{"frequency_cm-1": 124, "symmetry": "Ag", "relative_intensity": null, "raman_active": true, "kinetic_energy": "Zn 98%"}, {"frequency_cm-1": 144, "symmetry": "Bu (⊥ b)", "relative_intensity": 14, "raman_active": false, "kinetic_energy": "Zn 62%, Pd 19%"}, {"frequency_cm-1": 150, "symmetry": "Au (∥ b)", "relative_intensity": 4, "raman_active": false, "kinetic_energy": "Zn 65%, Pd 28%"}, {"frequency_cm-1": 170, "symmetry": "Bg", "relative_intensity": null, "raman_active": true, "kinetic_energy": "Zn 62%, Pd 29%"}, {"frequency_cm-1": 175, "symmetry": "Ag", "relative_intensity": null, "raman_active": true, "kinetic_energy": "Zn 88%"}, {"frequency_cm-1": 177, "symmetry": "Bu (⊥ b)", "relative_intensity": 3, "raman_active": false, "kinetic_energy": "Zn 50%, O 22%"}, {"frequency_cm-1": 197, "symmetry": "Bg", "relative_intensity": null, "raman_active": true, "kinetic_energy": "Pd 53%, O 36%"}, {"frequency_cm-1": 247, "symmetry": "Bg", "relative_intensity": null, "raman_active": true, "kinetic_energy": "Pd 73%"}, {"frequency_cm-1": 250, "symmetry": "Bu (⊥ b)", "relative_intensity": 6, "raman_active": false, "kinetic_energy": "Mn 43%, Zn 28%, O 24%"}, {"frequency_cm-1": 275, "symmetry": "Ag", "relative_intensity": null, "raman_active": true, "kinetic_energy": "O 79%"}, {"frequency_cm-1": 277, "symmetry": "Au (∥ b)", "relative_intensity": 0, "raman_active": false, "kinetic_energy": "Mn 63%, O 18%"}, {"frequency_cm-1": 296, "symmetry": "Bg", "relative_intensity": null, "raman_active": true, "kinetic_energy": "O 72%, Pd 16%", "motion": "stretches Zn–O"}, {"frequency_cm-1": 307, "symmetry": "Bu (⊥ b)", "relative_intensity": 3, "raman_active": false, "kinetic_energy": "O 62%, Pd 18%, Mn 16%"}, {"frequency_cm-1": 343, "symmetry": "Au (∥ b)", "relative_intensity": 0, "raman_active": false, "kinetic_energy": "O 99%", "motion": "stretches Zn–O"}, {"frequency_cm-1": 348, "symmetry": "Bu (⊥ b)", "relative_intensity": 2, "raman_active": false, "kinetic_energy": "O 46%, Mn 29%, Pd 25%"}, {"frequency_cm-1": 350, "symmetry": "Ag", "relative_intensity": null, "raman_active": true, "kinetic_energy": "Pd 73%, O 23%"}, {"frequency_cm-1": 424, "symmetry": "Bu (⊥ b)", "relative_intensity": 24, "raman_active": false, "kinetic_energy": "O 60%, Mn 31%"}, {"frequency_cm-1": 435, "symmetry": "Ag", "relative_intensity": null, "raman_active": true, "kinetic_energy": "O 99%", "motion": "stretches Zn–O"}, {"frequency_cm-1": 439, "symmetry": "Bg", "relative_intensity": null, "raman_active": true, "kinetic_energy": "O 92%", "motion": "stretches Mn–O"}, {"frequency_cm-1": 485, "symmetry": "Bu (⊥ b)", "relative_intensity": 100, "raman_active": false, "kinetic_energy": "O 85%"}, {"frequency_cm-1": 490, "symmetry": "Au (∥ b)", "relative_intensity": 45, "raman_active": false, "kinetic_energy": "O 75%, Mn 24%", "motion": "stretches Mn–O"}, {"frequency_cm-1": 499, "symmetry": "Bg", "relative_intensity": null, "raman_active": true, "kinetic_energy": "O 92%"}, {"frequency_cm-1": 502, "symmetry": "Ag", "relative_intensity": null, "raman_active": true, "kinetic_energy": "O 98%"}, {"frequency_cm-1": 519, "symmetry": "Bu (⊥ b)", "relative_intensity": 9, "raman_active": false, "kinetic_energy": "O 90%"}, {"frequency_cm-1": 531, "symmetry": "Au (∥ b)", "relative_intensity": 0, "raman_active": false, "kinetic_energy": "O 99%"}, {"frequency_cm-1": 533, "symmetry": "Ag", "relative_intensity": null, "raman_active": true, "kinetic_energy": "O 94%"}, {"frequency_cm-1": 541, "symmetry": "Au (∥ b)", "relative_intensity": 60, "raman_active": false, "kinetic_energy": "O 88%"}, {"frequency_cm-1": 552, "symmetry": "Bu (⊥ b)", "relative_intensity": 43, "raman_active": false, "kinetic_energy": "O 74%, Mn 17%", "motion": "stretches Mn–O and Zn–O"}, {"frequency_cm-1": 559, "symmetry": "Bg", "relative_intensity": null, "raman_active": true, "kinetic_energy": "O 94%"}, {"frequency_cm-1": 571, "symmetry": "Bu (⊥ b)", "relative_intensity": 21, "raman_active": false, "kinetic_energy": "O 88%", "motion": "stretches Mn–O"}, {"frequency_cm-1": 579, "symmetry": "Ag", "relative_intensity": null, "raman_active": true, "kinetic_energy": "O 98%"}, {"frequency_cm-1": 598, "symmetry": "Bg", "relative_intensity": null, "raman_active": true, "kinetic_energy": "O 94%", "motion": "stretches Zn–O"}, {"frequency_cm-1": 605, "symmetry": "Au (∥ b)", "relative_intensity": 33, "raman_active": false, "kinetic_energy": "O 90%"}, {"frequency_cm-1": 630, "symmetry": "Ag", "relative_intensity": null, "raman_active": true, "kinetic_energy": "O 99%", "motion": "stretches Zn–O"}, {"frequency_cm-1": 667, "symmetry": "Bu (⊥ b)", "relative_intensity": 18, "raman_active": false, "kinetic_energy": "O 86%", "motion": "stretches Zn–O"}, {"frequency_cm-1": 678, "symmetry": "Ag", "relative_intensity": null, "raman_active": true, "kinetic_energy": "O 96%", "motion": "stretches Zn–O"}]}, "ground_state": {"method": "r²SCAN", "program": "dft", "energy_above_hull_meV_per_atom": 39, "magnetic_order": "antiferromagnetic"}, "notes_on_the_results": {"notes": ["The Born charges, as means over directions and each element's atoms, are 2.57 for Zn, 4.08 for Mn, 3.06 for Pd and −1.92 for O. A line's dipole needn't follow from the mean Born charges, since their principal values run from 1.80 to 6.69 for Mn, from 1.07 to 4.46 for Pd and from −2.76 to −0.45 for O.", "The remaining notes are on the crystal's structure and ground state.", "Without a U, the gap in r²SCAN of a compound with moments on an open d shell can be several times too narrow."]}, "run_times": {"this_property": ["r²SCAN finite-difference Γ-point phonons with their ground state (26 atoms, 60 k-points, spin-polarised): 21 min on 16 vCPUs (Intel Xeon).", "r²SCAN single point with Berry-phase polarisation, 23 runs (26 atoms, 90 k-points, spin-polarised): 42 s to 5.6 min each on 4 vCPUs, summing to 61 min.", "r²SCAN single point with Berry-phase polarisation (26 atoms, 90 k-points, spin-polarised): 4 s on one H100 GPU.", "r²SCAN single point with Berry-phase polarisation, 16 runs (26 atoms, 90 k-points, spin-polarised): 28 to 72 s each on 16 vCPUs, summing to 12 min.", "HSE06 single point (26 atoms, 18 k-points, spin-polarised): 32 s on 16 vCPUs (AMD EPYC).", "HSE06 DFPT permittivity and Born charges with their ground state (26 atoms, 18 k-points, further k-points of its own for the field's response, spin-polarised): 7.6 min on 32 vCPUs (AMD EPYC).", "Together these used 17 vCPU-hours and 4 s of an H100."]}}